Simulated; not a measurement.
{"property": "capture of carriers at a defect's level", "host": "4H-SiC", "formula": "SiC", "space_group": "P6_3mc", "defect": "an interstitial C", "symbol": "C_i", "level": "(0/-1)", "method": "Every value is calculated by DFT, and not measured, in our plane-wave PAW DFT code. Each is under its method's name: the screened hybrid HSE06; DD-r²SCAN, which is r²SCAN with a share of 1/ε∞ = 0.151 of unscreened exact exchange; the middle-range hybrid HISS; or plain r²SCAN, whose gap is too narrow. The cell has 160 sites, on r²SCAN's lattice, with a shifted 2×2×2 k-mesh and smooth cutoffs centred on 390 eV (HSE06, DD-r²SCAN, HISS and r²SCAN). Each charge's start came from a search of many sites, shapes and spins in r²SCAN and HSE06, on an earlier build. HSE06 relaxed those starts. To find two states that a downhill path joins, one charge's structure is then given the other charge and relaxed. Each method relaxed both states at those spins, and followed each along the line through the minima, with closed shells kept unpolarised. Lower electronic states were searched for at both minima's structures, and not at the other points. The points take a looser SCF tolerance than the default, which moved a test's energy by under 0.2 meV. Where the carrier leaves its orbital on the defect, the difference of the two curves is extended as a straight line. Levels have Kumagai and Oba's correction (Phys. Rev. B 89, 195205), and count from that method's own band edges. The ions beyond the cell are added, as a second vibration that a point charge displaces, to the relaxation energies, Huang–Rhys factors, light, barriers and cross-sections. Cross-sections follow Alkauskas, Yan and Van de Walle (Phys. Rev. B 90, 075202), on each method's anharmonic curves. All take HSE06's electron–phonon coupling with the bands within 26 meV of the edge, uncorrected for the cell's charge, and a point charge's Sommerfeld factor at HSE06's harmonic mean mass. That analysis is by our own code. There is no spin–orbit coupling, dispersion term, vibrational entropy or narrowing of the gap by vibrations.", "lab_check": {"result": "This kind missed most of the marks that were set before it was compared with measurements. Only its levels passed. The figures are HSE06's, mostly for Si, Ge and GaN, and no gate oxide or silicon nitride was checked.", "levels": "Passed in HSE06 and DD-r²SCAN, and missed in the other two. 55 of 57 were found, and missed by 0.13 eV on average (10% of the gap), and by up to 0.67. DD-r²SCAN's missed by 0.13, HISS's by 0.18 and r²SCAN's by 0.28. Differences within a host missed by 0.14 eV, which is 90% of their mean size, though those over 0.2 eV had the right sign in 93% of pairs. The only three in oxides (Ga₂O₃ and ZnO) were all about 0.4 eV too shallow (34 to 71% of their depth). HSE06's gaps of GaN and AlN are 8% too narrow, and the other hybrids' 5 to 16% too wide. Oxides' gaps may be further off.", "relaxation_energies": "Missed. 20 were too large by 0.17 eV on average (53% of the measured mean), as an offset and not a factor, and the other hybrids' were larger still. In GaN about 0.07 eV of that comes from how the measured ones are defined. Changes within a host were good to 28%, and those over 0.1 eV had the right sign in 96% of pairs. Ten phonon energies were 37% too low, largely as they leave out the ions beyond the cell.", "light": "Missed. All 16 energies were too low, by 0.45 eV on average (17%; DD-r²SCAN's missed by 12% and HISS's by 11%) and by up to 1.3 in ZnO, though changes over 0.2 eV within a host all had the right sign. Ten widths in GaN were within 11% on average, but their order was unreliable.", "cross_sections": "Missed badly. 30 of 44 got a value. The 16 that release under three times their relaxation energy were off by a median factor of 10, and by up to 10⁵. The other 14 were off by a median factor of about 6,000, and by up to 10¹⁰ or more, nearly all too low, as were all 7 at attractive centres.", "barriers": "Missed. The cross-sections' own had a value for only 11, which missed by 0.02 eV on average, or as much as their size. Of the 16 classical barriers on the curves, 8 were under 0.1 eV, and the rest were 0.12 to 2.3 eV. So a high barrier or a small cross-section here doesn't show that the real capture is slow."}, "known_error": "A random sample, of 69 levels of 25 defects, was repeated in HSE06 in a cell about twice as large, at one k-point. In gaps over 2 eV the levels moved by 0.3% of the gap on average, the relaxation energies by 1.5% of their mean and the barriers by 5% of theirs. In narrower gaps those were 1.3%, 7% and 27%, the last mostly in a few cases. Cross-sections typically moved under twofold, but at worst by over 10⁵ (in Ge). By the later, fuller set of those repeats, about one in nine distances between the minima, and one in seven Huang–Rhys factors, moved by 10% or more. Searching 26 crossings in all coordinates changed their barriers by about 20% of their mean, and lowered 5 by over 0.1 eV. In a small cell, VASP's HSE06 repeated 172 sums of the two relaxation energies to 0.3% of their mean in the wider gaps, and to 0.5% in the narrower. In one more it ended in another electronic state, and was 55% higher. A barrier that rests on an extended curve is rough. Searching 61 defects again, with three times the random moves, found a lower state at 7 of their 183 stable charges (4%).", "definitions": "Q is the mass-weighted distance along the straight line from the higher charge's minimum (x = 0) to the lower's (x = 1). A charge's relaxation energy is its energy at the other's structure above its own minimum. Its phonon energy is from the cell's curvature along Q about that minimum, and its Huang–Rhys factor counts the phonons in its relaxation. A barrier on the curves is the least classical energy at which the two states meet, with the carrier at its band's edge. Tunnelling or a crossing off the line can make a real activation energy far lower, and a repulsive centre's field adds to it. Marcus's is (released − λ)²/4λ, for the mean relaxation energy λ, where the two are within twofold. A capture is inverted if it releases more than the final charge's relaxation energy. Light's energies are vertical ones, between the level and that band's edge. They're given where they lie in the gap and both charges keep the carrier on the defect, and don't show that it glows. A width is at half height, for a Gaussian. It takes one vibration along the line for all those in the cell, and so is narrower than they would give wherever soft and stiff ones both take part. A cross-section is for direct capture by many phonons alone, into one final structure, and is the coefficient over √(3kT/m), with the density-of-states mass. It leaves out capture through excited or hydrogen-like states, other vibrations, Auger capture and light, so a real one can be far larger. The carrier is taken to be in its band, though many oxides trap holes by themselves. A host's atom between the sites, with an empty site beside it, has sometimes just swung aside by about 1 Å, with its bonds whole. A small v is a vacancy.", "band_gap_eV": {"HSE06": 3.14, "DD-r²SCAN": 3.5, "HISS": 3.68, "r²SCAN": 2.61}, "level_above_valence_band_eV": {"HSE06": 2.45, "DD-r²SCAN": 2.67, "HISS": 2.87, "r²SCAN": 2.1}, "distance_between_the_minima_u½Å": {"HSE06": 2.25, "DD-r²SCAN": 2.31, "HISS": 2.37, "r²SCAN": 2.24}, "longest_move_of_an_atom_Å": {"HSE06": 0.36, "DD-r²SCAN": 0.37, "HISS": 0.37, "r²SCAN": 0.36}, "part_of_each_relaxation_energy_from_ions_beyond_the_cell_eV": 0.09, "states": [{"charge": 0, "net_spin_μB": 2, "structure_in_HSE06": "One C lies 0.70 Å from a 4-fold site of C, with 1 C at 1.37 Å and 2 Si at 1.78 Å. Of the host's other atoms, these have drawn apart: C–Si from 1.89 to 2.59 Å and C–Si from 1.89 to 2.59 Å.", "relaxation_energy_eV": {"HSE06": 1.05, "DD-r²SCAN": 1.12, "HISS": 1.26, "r²SCAN": 0.99}, "phonon_energy_meV": {"HSE06": 42, "DD-r²SCAN": 43, "HISS": 45, "r²SCAN": 42}, "Huang_Rhys_factor": {"HSE06": 24.0, "DD-r²SCAN": 25.0, "HISS": 27.0, "r²SCAN": 22.0}}, {"charge": -1, "net_spin_μB": 1, "structure_in_HSE06": "One C lies 0.89 Å from a 4-fold site of C, with 1 C at 1.43 Å and 3 Si at 1.78 to 2.03 Å. Of the host's other atoms, these have drawn apart: C–Si from 1.89 to 2.52 Å and C–Si from 1.89 to 2.52 Å.", "relaxation_energy_eV": {"HSE06": 0.82, "DD-r²SCAN": 0.86, "HISS": 0.92, "r²SCAN": 0.74}, "phonon_energy_meV": {"HSE06": 55, "DD-r²SCAN": 55, "HISS": 57, "r²SCAN": 53}, "Huang_Rhys_factor": {"HSE06": 14.0, "DD-r²SCAN": 15.0, "HISS": 15.0, "r²SCAN": 13.0}}], "electron_capture": {"reaction": "C_i(0) + e⁻ → C_i(-1)", "centre": "neutral", "energy_released_eV": {"HSE06": 0.69, "DD-r²SCAN": 0.83, "HISS": 0.81, "r²SCAN": 0.51}, "barrier_on_the_curves_eV": {"HSE06": 0.01, "DD-r²SCAN": 0.0, "HISS": 0.01, "r²SCAN": 0.04}, "Marcus's_barrier_eV": {"HSE06": 0.02, "DD-r²SCAN": 0.01, "HISS": 0.02, "r²SCAN": 0.04}, "absorbed_light_that_frees_the_carrier_eV": {"HSE06": 1.74, "DD-r²SCAN": 1.95, "HISS": 2.07, "r²SCAN": 1.5}, "direct_multiphonon_cross_section_at_300_K_cm²": {"HSE06": 9.9e-15, "DD-r²SCAN": 1.5e-14, "HISS": 1.2e-14, "r²SCAN": 4.5e-15}, "its_range_among_the_hybrids_in_decades": 0.2, "in_HSE06": {"coupling_eV_per_u½Å": 0.037, "coupling_taken_at": "C_i(-1)", "Sommerfeld_factor_at_300_K": 1.0, "coefficient_at_300_K_cm³_per_s": 2e-07, "cross_section_cm²": {"150 K": 1.6e-14, "450 K": 7.3e-15}, "its_activation_energy_near_300_K_eV": -0.02}}, "hole_capture": {"reaction": "C_i(-1) + h⁺ → C_i(0)", "centre": "attractive", "energy_released_eV": {"HSE06": 2.45, "DD-r²SCAN": 2.67, "HISS": 2.87, "r²SCAN": 2.1}, "barrier_rests_on_an_extended_curve_in": "HSE06, DD-r²SCAN and HISS", "Marcus's_barrier_eV": {"HSE06": 0.61, "DD-r²SCAN": 0.71, "HISS": 0.73, "r²SCAN": 0.44}, "emitted_light_eV": {"HSE06": 1.4, "DD-r²SCAN": 1.55, "HISS": 1.62, "r²SCAN": 1.1}, "its_width_at_0_K_eV": {"HSE06": 0.48, "DD-r²SCAN": 0.49, "HISS": 0.52, "r²SCAN": 0.46}, "doubts_on_the_cross_section": "An attractive centre often captures much faster through its hydrogen-like states.", "direct_multiphonon_cross_section_at_300_K_cm²": {"HSE06": 6.8e-21, "DD-r²SCAN": 5.3e-22, "HISS": 5.7e-22, "r²SCAN": 4.7e-19}, "its_range_among_the_hybrids_in_decades": 1.1, "in_HSE06": {"coupling_eV_per_u½Å": 0.0081, "coupling_taken_at": "C_i(0)", "Sommerfeld_factor_at_300_K": 13.0, "coefficient_at_300_K_cm³_per_s": 6.2e-14, "cross_section_cm²": {"150 K": 7.4e-21, "450 K": 1.1e-20}, "its_activation_energy_near_300_K_eV": 0.02}}, "agreement_between_methods": {"the_level_lies": {"in the gap's upper half": "HSE06, DD-r²SCAN, HISS and r²SCAN"}, "the_lower_barrier_on_the_curves_is": {"the electron's": "HSE06, DD-r²SCAN, HISS and r²SCAN"}, "the_electron's_capture_is": {"not inverted": "HSE06, DD-r²SCAN, HISS and r²SCAN"}, "the_hole's_capture_is": {"inverted": "HSE06, DD-r²SCAN, HISS and r²SCAN"}, "range_of_λ_among_the_hybrids_as_percent_of_its_mean": 15}, "atoms_in_HSE06": {"orbital_that_takes_the_carrier": "By Löwdin's projections at x = 0.5 and one k-point, which can make like atoms differ, it has 48% on C1 (mostly p) and 6% on C2 (mostly p), and 4% on the half of the atoms that is furthest from the defect.", "bonds_and_near_distances_that_change_most_Å_from_0_to_-1": ["Si3–C1 2.689 → 2.034", "Si3–C5 1.918 → 2.167", "C2–C1 1.369 → 1.429", "Si4–C3 1.855 → 1.822", "Si5–C4 1.855 → 1.821", "Si6–C3 1.854 → 1.821"], "columns": "atom | place at x = 0, in Å from the defect's middle | move to x = 1, in Å | moments at x = 0 and 1, in μB | Bader charges likewise", "nearest_atoms": ["C1 | 0.00 0.00 0.00 | 0.10 0.06 0.34 | 0.53 0.11 | -1.55 -2.01", "C2 | 0.93 0.54 -0.85 | -0.05 -0.03 0.08 | 0.56 0.45 | -1.52 -1.64", "Si1 | 0.37 -1.71 0.31 | -0.01 0.01 0.01 | 0.10 0.05 | 2.89 2.88", "Si2 | -1.30 1.18 0.31 | 0.00 -0.02 0.01 | 0.10 0.05 | 2.89 2.88", "Si3 | 0.43 0.25 2.64 | -0.01 -0.01 -0.30 | 0.03 0.01 | 2.83 2.80", "Si4 | -1.10 -2.43 2.74 | 0.00 -0.01 0.01 | 0.01 0.00 | 2.87 2.88", "Si5 | -2.66 0.26 2.74 | -0.01 0.01 0.01 | 0.01 0.00 | 2.88 2.88", "Si6 | 2.01 -2.42 2.73 | 0.00 -0.01 0.01 | 0.01 0.00 | 2.88 2.89", "C5 | 0.46 0.26 4.56 | 0.00 0.00 -0.06 | 0.00 0.00 | -2.84 -2.76"]}, "curves_in_HSE06": {"columns": "x | Q in u½Å | the cell's energy in eV above its own minimum, of C_i(0) | of C_i(-1). Brackets mark a point that the curve leaves out, as one charge's electrons are changing their state there or before it, and a dash one that wasn't obtained.", "points": ["-1.31 | -2.95 | 2.638 | –", "-1.01 | -2.27 | 1.435 | –", "-0.70 | -1.58 | 0.634 | (1.696)", "-0.38 | -0.85 | 0.166 | 1.192", "0.00 | 0.00 | 0.000 | 0.731", "0.25 | 0.56 | 0.063 | 0.486", "0.50 | 1.12 | 0.244 | 0.267", "0.75 | 1.69 | 0.538 | 0.085", "1.00 | 2.25 | 0.966 | 0.000", "1.34 | 3.02 | 1.906 | 0.308", "1.46 | 3.28 | 2.388 | 0.633", "1.63 | 3.67 | (3.346) | 1.464", "1.78 | 3.99 | – | 2.681"]}, "host_crystal": {"primitive_cell_Å": ["3.0779 0.0000 0.0000", "-1.5390 2.6655 0.0000", "0.0000 0.0000 10.0772"], "supercell_matrix": [[0, 4, 0], [2, -1, -1], [-5, -2, 0]], "nearest_image_Å": 12.3, "means_over_directions_in_r²SCAN": {"optical_permittivity": 6.64, "static_permittivity": 10.0, "mean_longitudinal_optical_phonon_meV": 121}, "masses_of_one_band_and_valley_in_HSE06": {"electron": {"density_of_states": 0.35, "harmonic_mean": 0.34}, "hole": {"density_of_states": 1.6, "harmonic_mean": 0.68}}}, "notes_on_the_results": {"notes_with_values_in_HSE06_unless_they_name_another_method": ["This C_i(0) lies 0.09 eV above the lowest that was found at that charge, and so is metastable. The level between the two charges' lowest states is at 2.54 eV from the valence band's edge."]}, "run_times": ["HSE06 relaxation and search for lower electronic states in our DFT code, 4 runs (161 atoms): 22 to 28 s each on one H200.", "HSE06 in our DFT code: both charges' relaxations, the points of both curves, and the searches for lower electronic states (161 atoms): 173 s on one H200.", "HSE06 relaxation of the perfect supercell, and band edges in the primitive cell, in our DFT code (160 atoms): 12 s on one H200.", "HSE06 electron–phonon couplings with the band edges in our DFT code (161 atoms): 113 s on one H200.", "DD-r²SCAN in our DFT code: both charges' relaxations, the points of both curves, and the searches for lower electronic states (161 atoms): 235 s on one H200.", "DD-r²SCAN relaxation of the perfect supercell, and band edges in the primitive cell, in our DFT code (160 atoms): 15 s on one H100.", "HISS in our DFT code: both charges' relaxations, the points of both curves, and the searches for lower electronic states (161 atoms): 221 s on one H200.", "HISS relaxation of the perfect supercell, and band edges in the primitive cell, in our DFT code (160 atoms): 33 s on one H200.", "r²SCAN in our DFT code: both charges' relaxations, the points of both curves, and the searches for lower electronic states (161 atoms): 531 s on 32 vCPUs (AMD EPYC).", "r²SCAN relaxation of the perfect supercell, and band edges in the primitive cell, in our DFT code (160 atoms): 17 s on 32 vCPUs (AMD EPYC)."]}